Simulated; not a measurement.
{"material": "amorphous Hf₈₉Ba₁₁ oxide", "nominal_atomic_percent": {"Ba": 3.81, "Hf": 30.8, "O": 65.4}, "how_its_cells_were_made": "The learned potential PET-MAD-S 1.6 cooled 6 melts of about 101 atoms (starting temperature 4100 to 4500 K) at 90 to 99 K/ps, with its pressure corrected to DFT's, to 45% of their starting temperature, and then to 300 K in a few ps. VASP, in r²SCAN+rVV10 without spin, then relaxed each glass's atoms and volume at 0 K. Springs kept the hot anions from pairing. So fast a quench leaves more disorder than a real glass has, and the composition may really crystallise or unmix.", "cells": 6, "density": {"method": "The volume that VASP's r²SCAN+rVV10 gave after the learned potential's quench.", "known_error": "It was 4% from the measured density (root mean square) in 45 oxide glasses and dense films.", "g_per_cm3": 8.74}, "thermal_conductivity": {"method": "Calculated by the harmonic theory of Allen and Feldman, in r²SCAN+rVV10 without spin, by our plane-wave PAW DFT code. That relaxed each cell's atoms again at its volume, to 0.003 eV/Å, and found its force constants by perturbation theory, at 500 eV and Γ. They were interpolated to 4×4×4 wavevectors, with the long-ranged forces of the Born charges. A mode's diffusivity sums its couplings to the others by the heat flux, and we gave that sum's delta function a Gaussian's standard deviation of 1.1 meV, which is four spacings of the lower half of the modes. The modes have Bose–Einstein statistics, and the structure is frozen at every temperature. Anharmonicity, the long free paths of sound waves, any electrons' heat and a film's interfaces are left out.", "known_error": "It usually reads low, and it failed its check on films. For about 55 bulk oxide glasses at room temperature, it gave a median 0.8 of the measured value, and 0.65 to 1.1 for eight in ten. About a quarter of those were measured as diffusivities, which we multiplied by our own heat capacities. For 19 oxide and nitride films the median was 0.8 too, but that range was 0.5 to 1.6, and it predicted the changes between one laboratory's films no better than assuming none. In–Zn and In–Ga–Zn oxides read 0.45 to 0.75, and no oxide of Hf or Zr could be checked. Other temperatures are nearly unchecked, and the cold values can be much lower still, as Si₃N₄'s was at 100 K.", "numerical_tests": "In tests on three to fourteen oxide cells each, other k-points, a higher cutoff or HSE06 moved the value at 300 K by under 2%. Twice the atoms moved Al₂O₃'s by 2%, and SiO₂'s by −1 ± 8%. VASP's force constants, with our own sum, agreed within 3% in two cells.", "cautions": ["Some of these results are doubtful; see the notes after them."], "at_300_k_w_per_m_k": 0.743, "its_standard_error_over_the_cells": 0.01, "by_cell_at_300_k_w_per_m_k": {"1": 0.749, "2": 0.738, "3": 0.691, "4": 0.769, "5": 0.74, "6": 0.769}, "thermal_diffusivity_at_300_k_mm2_per_s": 0.313, "by_temperature_w_per_m_k": {"100 K": 0.377, "150 K": 0.511, "200 K": 0.613, "250 K": 0.689, "300 K": 0.743, "400 K": 0.81, "500 K": 0.848, "600 K": 0.87}, "notes_on_the_results": {"cautions": ["In cell 2, some interpolated modes away from Γ are imaginary, and are left out."]}}, "minimum_thermal_conductivity": {"method": "Cahill and Pohl's formula, for comparison, with the speeds of sound from Voigt's averages of VASP's r²SCAN+rVV10 elastic constants. For those a learned potential proposed how the ions follow a strain.", "known_error": "For about 75 oxides and nitrides, the value at 300 K was a median 1.0 times the measured one, and 0.7 to 1.6 for eight in ten. Such cells' Young's moduli average about a fifth under the measured ones, so the speeds are probably a tenth low.", "longitudinal_and_transverse_speeds_km_per_s": [4.59, 2.37], "at_300_k_w_per_m_k": 0.84, "at_high_temperature_w_per_m_k": 0.92}, "thermodynamics": {"method": "Our harmonic sums over the same r²SCAN+rVV10 modes of our DFT code, at constant volume.", "known_error": "They weren't checked against measurements. They leave out anharmonicity, expansion, the glass transition and the configurational entropy.", "heat_capacity_j_per_g_k": {"100 K": 0.12, "150 K": 0.174, "200 K": 0.217, "250 K": 0.248, "300 K": 0.271, "400 K": 0.301, "500 K": 0.317, "600 K": 0.327}, "vibrational_entropy_at_300_k_j_per_k_and_mole_of_atoms": 21.5, "zero_point_energy_mev_per_atom": 65.1}, "vibrations": {"method": "Our sums over the same harmonic r²SCAN+rVV10 modes and Allen–Feldman diffusivities of our DFT code, with the cells pooled. A participation ratio is 1 where all atoms share a mode's energy equally.", "known_error": "They weren't checked against measurements. In four cells of various glasses, VASP's wavenumbers agreed within about 5 cm⁻¹ (root mean square). So small a cell describes the lowest band poorly, and overstates a localised mode's participation ratio.", "columns": ["per cent of the modes", "their mean diffusivity in mm²/s", "per cent of the conductivity at 300 K", "their mean participation ratio at Γ", "per cent of the infrared intensity at Γ, by the Born charges of every cell"], "by_wavenumber_per_cm": {"0 to 50": [2.5, 0.66, 6.7, 0.13, 0.2], "50 to 100": [9.7, 0.427, 16.9, 0.23, 0.8], "100 to 150": [10.9, 0.359, 15.8, 0.27, 1.6], "150 to 200": [9.3, 0.296, 10.8, 0.31, 3.0], "200 to 250": [7.6, 0.218, 6.3, 0.32, 5.4], "250 to 300": [6.4, 0.229, 5.2, 0.31, 11.2], "300 to 350": [6.2, 0.267, 5.6, 0.3, 14.3], "350 to 400": [6.7, 0.297, 6.3, 0.31, 16.8], "400 to 450": [7.1, 0.312, 6.6, 0.32, 12.9], "450 to 500": [6.8, 0.303, 5.7, 0.3, 9.3], "500 to 550": [6.5, 0.27, 4.4, 0.28, 8.2], "550 to 600": [5.9, 0.268, 3.6, 0.27, 6.0], "600 to 650": [4.1, 0.252, 2.2, 0.25, 4.4], "650 to 700": [2.8, 0.302, 1.6, 0.27, 1.6], "700 to 750": [3.5, 0.239, 1.4, 0.21, 2.0], "750 to 800": [2.7, 0.166, 0.7, 0.15, 1.5], "800 to 850": [1.3, 0.086, 0.1, 0.07, 0.8]}}, "dielectric_response": {"method": "Perturbation theory in r²SCAN+rVV10 by our DFT code, on a shifted 2×2×2 mesh, with the ions' part from the harmonic modes at Γ. One soft mode can dominate that part in a cell, so these are medians over every cell.", "known_error": "These weren't themselves checked against measurements. In 356 oxide cells both constants were a median 2% above those of a method in VASP, whose static constant erred by about 25% against measured oxides. That one was 1.6 to 1.8 times too high for five of nine films with much La or Zr, and only 0.4 to 0.6 of the four highest measured constants, those of Nb₂O₅, SrTa₂O₆, LaLuO₃ and a bismuth borate.", "electronic_dielectric_constant": 4.13, "static_dielectric_constant": 18.8, "mean_born_charges_e": {"Ba": 2.87, "Hf": 4.83, "O": -2.44}}, "run_times": ["r²SCAN+rVV10 relaxation, perturbation theory with a field and Allen–Feldman sums in our DFT code, 6 runs (99 to 101 atoms): 571 to 1,037 s each on 16 vCPUs (AMD EPYC)."]}